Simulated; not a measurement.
{"formula": "BaSrAg", "space_group": "C2/m", "property": "Bader charges", "method": {"name": "r²SCAN, with Bader's analysis of the density", "program": "our DFT code", "known_error": "In our tests on over 100 crystals, our DFT code's and VASP's mean charges of an element differed by 0.01 e in the median, and by about 0.3 e at most, in perchlorates, where our DFT code's match a calculation with all the electrons."}, "notes": ["A Bader charge is not an oxidation state: in a salt it's usually smaller, and in an alloy it also counts how the atoms share the space.", "Our own script averages the atoms' charges, and gives any maximum of the density on a bond between two like atoms of a non-metal or metalloid to those atoms.", "Electrons between the atoms, as in an electride, count as an atom's unless the density has a maximum there."], "values": {"mean_charges_e": {"Ba": 0.79, "Sr": 0.82, "Ag": -1.61}, "mean_basin_volumes_Å3": {"Ba": 40.0, "Sr": 35.9, "Ag": 45.7}}, "structure": {"cell": {"a": 15.4, "b": 4.045, "c": 8.095, "beta": 105.32}, "sites": [["Ba", "4i", 0.1282, 0, 0.0658], ["Sr", "4i", 0.13, 0, 0.5631], ["Ag", "4i", 0.4985, 0, 0.2669]], "relaxed_in": "r²SCAN", "starting_structure": "a calculated one from the Alexandria database"}, "ground_state": {"method": "r²SCAN", "program": "our DFT code", "energy_above_hull_meV_per_atom": 36, "magnetic_order": "none"}, "notes_on_the_results": {"notes": ["The remaining notes are on the crystal's structure and ground state.", "Another structure of this formula, one from Alexandria in space group Pbca, lies 6 meV per atom below the crystal."]}, "run_times": {"this_property": ["Our DFT code, r²SCAN single point with Bader charges (6 atoms, 432 k-points): 10 s on 16 vCPUs (Intel Xeon)."]}}